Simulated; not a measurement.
{"formula": "Sr2Ag5Zn2", "space_group": "P4/mmm", "property": "relaxed structure and formation energy", "method": {"name": "r²SCAN", "program": "dft", "known_error": "On alloys and other crystals with few anions or none in our tests, it missed measured formation enthalpies by 0.05 eV per atom and volumes by 1.5% on average. Its competing phases and elements may have used any of our builds. Put on one zero, their energies agreed within 0.13 meV per atom in nine of ten, but about one magnetic run in fifty ended in another state."}, "notes": ["A learned potential took the relaxation's first steps, and DFT finished it. No distortion of lower symmetry was looked for, except any that an order of spins or orbitals brings, so the crystal may be unstable against one.", "The hull is built from a list of measured and predicted phases of these elements, in the same method. Most of those were relaxed by a learned potential and then loosely by DFT, which in a few left the potential's cell as it was.", "In our tests the cohesive energies of 22 transition metals missed by 0.4 eV per atom on average, and a compound carries its elements' errors in proportion.", "The states at the Fermi level are averaged over about 0.1 eV.", "A label such as Sr1 counts that element's sites, in the structure's order.", "The formation energy is relative to fcc Sr (ferromagnetic in r²SCAN, unlike the real metal; the moments lower that metal by about 8 meV per Sr atom), fcc Ag and hcp Zn.", "Our list of phases has no other structure of this formula, so none was compared."], "caution": "Some of these results are doubtful; see the notes after them.", "structure": {"cell": {"a": 4.576, "c": 9.47}, "sites": [["Sr", "1a", 0, 0, 0], ["Sr", "1b", 0, 0, 0.5], ["Ag", "1c", 0.5, 0.5, 0], ["Ag", "4i", 0, 0.5, 0.229], ["Zn", "2h", 0.5, 0.5, 0.3657]], "relaxed_in": "r²SCAN", "before_relaxation": {"source": "a calculated one from the Alexandria database", "space_group": "P4/mmm", "cell": {"a": 4.618, "c": 9.627}, "sites": [["Sr", "1a", 0, 0, 0], ["Sr", "1b", 0, 0, 0.5], ["Ag", "1c", 0.5, 0.5, 0], ["Ag", "4i", 0, 0.5, 0.23], ["Zn", "2h", 0.5, 0.5, 0.3665]]}}, "values": {"formation_energy_eV_per_atom": -0.144, "energy_above_hull_meV_per_atom": 100, "cohesive_energy_eV_per_atom": 2.46, "band_gap_eV": 0.0, "states_at_fermi_level_per_eV_per_atom": 0.37, "unenhanced_sommerfeld_coefficient_mJ_per_K2_per_mol_of_atoms": 0.88, "density_g_per_cm3": 7.08, "volume_Å3_per_atom": 22.03, "magnetic_order": "none", "dimensions_of_bonding": 3, "is_polar": false, "nearest_neighbours_Å": {"Zn–Zn": 2.54, "Ag–Zn": 2.63, "Ag–Ag": 3.15, "Sr–Ag": 3.15}, "neighbours": {"Sr1": "12 Ag (8 at 3.15 and 4 at 3.24 Å) [cuboctahedron]", "Sr2": "8 Ag at 3.44 Å and 8 Zn at 3.48 Å", "Ag1": "8 Ag at 3.15 Å, 4 Sr at 3.24 Å and 2 Zn at 3.46 Å", "Ag2": "2 Zn at 2.63 Å (121° apart), 4 Sr (2 at 3.15 and 2 at 3.44 Å) and 6 Ag (2 at 3.15 and 4 at 3.24 Å) [distorted cuboctahedron]", "Zn": "1 Zn at 2.54 Å, 5 Ag (4 at 2.63 and 1 at 3.46 Å) and 4 Sr at 3.48 Å"}, "lowest_mixture_of_other_formulas": [{"formula": "Sr2Ag6Zn3", "space_group": "R-3c", "share_of_atoms": 0.65, "formation_energy_eV_per_atom": -0.226, "structure_is_by_analogy": true}, {"formula": "SrAg2", "space_group": "Imma", "share_of_atoms": 0.302, "formation_energy_eV_per_atom": -0.287, "structure_is_from": "the Materials Project"}, {"formula": "Sr4Zn51", "space_group": "R-3", "share_of_atoms": 0.049, "formation_energy_eV_per_atom": -0.219, "structure_is_from": "the Materials Project"}], "energy_above_that_mixture_meV_per_atom": 100}, "notes_on_the_results": {"notes": ["In a separate calculation of its elastic constants at 0 K, a strain lowered the structure's energy, so it came out mechanically unstable. These values are for it undistorted.", "No lower state came from starting with parallel spins."]}, "run_times": {"relaxation_and_ground_state": ["The learned potential PET-MAD, first guess at the structure, which DFT may not use (9 atoms): 19 s on 4 vCPUs (AMD EPYC).", "r²SCAN single point, 5 runs (9 atoms): from 12 s (192 k-points, light settings) to 32 s (432 k-points) on 4 vCPUs (Intel Xeon), summing to 1.7 min.", "r²SCAN relaxation (9 atoms, 192 k-points, 5 steps): 32 s on 4 vCPUs (Intel Xeon).", "r²SCAN single point with band energies (9 atoms, 216 k-points, bands at 121 k-points): 21 s on 16 vCPUs (Intel Xeon).", "Together these used 16 vCPU-minutes."]}}